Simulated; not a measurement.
{"formula": "Mn2Zn6Ge", "space_group": "C2/m", "property": "magnetic moments under pressure", "method": {"name": "r²SCAN, from cells of slightly less and more volume with the shape and atoms relaxed, at 0 K", "program": "dft", "known_error": "In our tests of r²SCAN on three strongly magnetic metals, the net moment's fall with pressure was within 12% of the measured one in two of them, but three times too small in YFe₂, and in 29 crystals whose d ln m/d ln V was 1 or more, another meta-GGA found no magnetic order in half, and typically differed by a factor of two in the rest."}, "notes": ["The remaining notes are on the crystal's structure and ground state.", "r²SCAN can give a metal moments that are too large, or that the real one lacks, and can choose the wrong order."], "structure": {"cell": {"a": 11.823, "b": 3.803, "c": 6.033, "beta": 108.49}, "sites": [["Mn", "4i", 0.4494, 0, 0.6878], ["Zn", "4i", 0.1106, 0, 0.6511], ["Zn", "4i", 0.2291, 0, 0.3415], ["Zn", "4i", 0.3268, 0, 0.0019], ["Ge", "2a", 0, 0, 0]], "relaxed_in": "r²SCAN", "starting_structure": "a calculated one from the Alexandria database"}, "values": {"log_moment_slope_with_log_volume": 0.75, "hydrostatic_bulk_modulus_GPa": 86.5}, "ground_state": {"method": "r²SCAN", "program": "dft", "energy_above_hull_meV_per_atom": 55, "magnetic_order": "antiferromagnetic"}, "notes_on_the_results": {"notes": ["With 2% less and more volume (steps of 0.02 in ln V), and the shape and atoms relaxed, in the same magnetic order, the pressure changes by +1.81 and −1.65 GPa, which is a bulk modulus of 86.5 GPa. Each 1% of volume changes a by 0.28%, b by 0.36% and c by 0.36%, and the angles too.", "The integral of the spin density's size, which is 0.93 μB per atom, changes by −1.54% when squeezed and by +1.48% when stretched, so d ln m/d ln V is 0.75."]}, "run_times": {"this_property": ["r²SCAN relaxation in a fixed cell, 9 runs (18 atoms, 432 k-points, spin-polarised): from 39 s (2 steps) to 1.8 min (3 steps) on 16 vCPUs, summing to 11 min."]}}